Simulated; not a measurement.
{"formula": "SrCa2BN3", "space_group": "P4/mmm", "property": "large polarons", "method": {"name": "r²SCAN, by Fröhlich's model and Feynman's solution of it, from the band masses, the Born charges and the vibrations at Γ", "program": "dft", "known_error": "In our tests on six simple semiconductors and halides, the electrons' coupling lay within 20% of the value that follows from measurements in five (listed by Devreese, arXiv:cond-mat/0004497) and was half of it in CuCl (whose measured phonon we took from memory), and holes, edges of d or f bands and compounds of Pb, Bi or Po weren't tested."}, "notes": ["Masses are in electron masses, at the polar phonons' energy from each band edge, and α is the Fröhlich coupling. The model leaves out short-range forces, which can trap a carrier whatever its α."], "caution": "Some of these results are doubtful; see the notes after them.", "structure": {"cell": {"a": 3.679, "c": 8.175}, "sites": [["Sr", "1a", 0, 0, 0], ["Ca", "2h", 0.5, 0.5, 0.2771], ["B", "1b", 0, 0, 0.5], ["N", "1c", 0.5, 0.5, 0], ["N", "2g", 0, 0, 0.3351]], "relaxed_in": "r²SCAN", "starting_structure": "a calculated one, made by putting other elements into a structure from the Materials Project or the Crystallography Open Database and relaxing it with the learned potential PET-OMat"}, "values": {"electron_frohlich_coupling": 1.42, "electron_polaron_binding_meV": 81, "electron_polaron_mass_m_e": 0.51, "hole_frohlich_coupling": 2.07, "hole_polaron_binding_meV": 122, "hole_polaron_mass_m_e": 1.6, "mean_longitudinal_polar_phonon_meV": 56}, "ground_state": {"method": "r²SCAN", "program": "dft", "energy_above_hull_meV_per_atom": 44, "magnetic_order": "none"}, "notes_on_the_results": {"notes": ["ε∞ is 4.94 and ε₀ is 15.9, and 1/ε∞ − 1/ε₀, as a mean over directions, is 0.141. The longitudinal polar modes that screen most lie between 39 and 73 meV.", "Electrons, at Γ: the conductivity mass is 0.39, and α uses ⟨√m⟩² = 0.40. Summed over the polar modes, α is 1.42, and with a mean phonon of 56 meV the length √(ħ/2mω) is 13.1 Å. The polaron is bound by 81.3 meV, and its mass is 0.51.", "Holes, at Z: the conductivity mass is 0.85, and α uses ⟨√m⟩² = 0.99, over 2 bands. Summed over the polar modes, α is 2.07, and with a mean phonon of 57 meV the length √(ħ/2mω) is 8.2 Å. The polaron is bound by 122 meV, and its mass is 1.6. With the band's anisotropy, the coupling is taken to add to the polaron's mass as α = 2.97 would in a round band. The bands' mixing, which is left out, would make the polaron heavier. By direction and band, the masses run from about 0.28 to 13 or more, so one mass stands for them only roughly. At Γ the valence bands are within 0.02 eV of this edge, which a parabola with that conductivity mass wouldn't be, so the holes' values are rough.", "With so narrow a calculated gap, ε∞ and a light band's mass can be far off, and the polarons' values with them.", "The remaining notes are on the crystal's structure and ground state.", "In r²SCAN, a gap as narrow as this crystal's is often half the real one, or less."]}, "run_times": {"this_property": ["r²SCAN DFPT Γ-point phonons, permittivity and Born charges with their ground state (7 atoms, 384 k-points, 1,372-point k-mesh for the density and further k-points of its own for the field's response): 19 s on 16 vCPUs (AMD EPYC).", "r²SCAN single point with band energies, 2 runs (7 atoms, 196 k-points, bands at 49 k-points): 6 to 7 s each on 4 vCPUs (Intel Xeon).", "Together these used 5.9 vCPU-minutes."]}}